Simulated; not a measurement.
{"material": "amorphous Y₆₅Zr₁₉Hf₁₀Ta₆ oxide", "nominal_atomic_percent": {"Hf": 3.7, "O": 63.03, "Ta": 2.22, "Y": 24.03, "Zr": 7.02}, "how_its_cells_were_made": "The learned potential PET-MAD-S 1.6 cooled 6 melts of about 100 atoms (starting temperature 3500 to 4300 K) at 85 to 700 K/ps, with its pressure corrected to DFT's, to 45% of their starting temperature, and then to 300 K in a few ps. VASP, in r²SCAN+rVV10 without spin, then relaxed each glass's atoms and volume at 0 K. Springs kept the hot anions from pairing. So fast a quench leaves more disorder than a real glass has, and the composition may really crystallise or unmix.", "cell": "Number 2 of 6. One cell's values scatter about the glass's.", "atoms_in_the_cell": {"Hf": 4, "O": 63, "Ta": 2, "Y": 24, "Zr": 7}, "structure": {"method": "A learned potential's quench, last relaxed in r²SCAN+rVV10 by our DFT code.", "cubic_cell_side_angstrom": 11.2, "positions_angstrom": {"Hf": [[4.62, 11.09, 7.57], [0.03, 3.16, 2.99], [5.87, 0.24, 2.58], [3.03, 7.01, 9.89]], "O": [[6.91, 1.2, 4.16], [5.63, 9.58, 6.51], [4.06, 5.01, 2.38], [1.17, 5.11, 7.83], [6.42, 0.96, 7.2], [9.37, 2.85, 2.14], [8.91, 7.19, 1.41], [3.97, 1.76, 8.42], [4.69, 2.75, 3.73], [7.27, 9.18, 9.35], [2.07, 6.89, 2.22], [3.71, 8.4, 0.2], [5.42, 6.89, 5.91], [1.83, 5.85, 5.0], [3.77, 5.46, 8.74], [3.03, 8.45, 5.74], [1.51, 2.43, 4.38], [10.12, 5.93, 10.64], [10.8, 5.06, 2.44], [1.74, 3.25, 10.03], [6.02, 9.91, 1.25], [5.14, 10.9, 9.67], [9.9, 4.18, 7.97], [10.44, 1.12, 3.59], [10.0, 3.23, 10.74], [4.91, 7.78, 9.11], [1.54, 5.79, 10.79], [5.67, 7.23, 3.16], [8.63, 10.05, 2.2], [1.15, 2.19, 7.5], [8.02, 1.22, 9.63], [10.41, 0.07, 0.91], [3.92, 0.29, 2.47], [4.09, 0.63, 5.74], [7.46, 6.33, 8.89], [7.28, 3.69, 5.82], [9.44, 10.28, 4.74], [0.89, 8.74, 0.34], [2.83, 10.5, 8.13], [1.05, 10.85, 5.62], [1.14, 10.38, 2.85], [9.72, 9.27, 10.15], [6.63, 1.54, 1.21], [3.84, 4.17, 6.09], [6.24, 9.86, 3.88], [9.08, 1.04, 6.8], [6.23, 3.46, 8.7], [2.09, 7.68, 8.33], [6.56, 7.55, 0.38], [10.37, 3.54, 4.88], [0.07, 10.81, 8.89], [4.38, 3.1, 0.05], [3.56, 8.73, 3.16], [1.77, 3.44, 1.97], [10.69, 8.46, 3.4], [8.46, 9.15, 6.87], [0.13, 7.76, 6.02], [8.92, 6.34, 5.94], [1.74, 11.2, 11.03], [7.04, 4.26, 0.23], [4.15, 5.84, 0.08], [7.96, 7.75, 4.05], [7.43, 4.48, 3.07]], "Ta": [[0.06, 10.22, 10.8], [10.33, 10.45, 3.05]], "Y": [[1.93, 1.02, 9.14], [2.94, 4.12, 4.03], [5.85, 5.26, 9.84], [8.51, 7.47, 10.39], [1.55, 7.93, 4.11], [8.83, 1.6, 0.43], [5.7, 3.59, 1.89], [2.54, 0.53, 4.26], [6.67, 7.86, 7.62], [2.8, 3.61, 7.94], [1.3, 9.37, 7.21], [0.11, 6.82, 1.22], [5.72, 1.81, 10.0], [11.1, 1.48, 5.94], [7.1, 5.81, 4.78], [8.12, 2.86, 7.84], [7.41, 10.86, 5.64], [8.88, 4.82, 1.19], [2.72, 10.0, 1.39], [8.38, 2.77, 4.15], [3.13, 6.41, 6.74], [5.35, 2.52, 5.8], [8.82, 10.65, 8.57], [10.9, 5.3, 6.25]], "Zr": [[11.12, 4.46, 9.58], [7.37, 8.39, 2.21], [4.08, 6.98, 1.86], [5.59, 9.13, 10.53], [4.9, 8.55, 4.75], [2.73, 4.19, 0.38], [9.5, 8.21, 5.28]]}}, "density": {"method": "The volume that VASP's r²SCAN+rVV10 gave after the learned potential's quench.", "known_error": "It was 4% from the measured density (root mean square) in 45 oxide glasses and dense films.", "g_per_cm3": 5.74}, "thermal_conductivity": {"method": "Calculated by the harmonic theory of Allen and Feldman, in r²SCAN+rVV10 without spin, by our plane-wave PAW DFT code. That relaxed the cell's atoms again at its volume, to 0.003 eV/Å, and found its force constants by perturbation theory, at 500 eV and Γ. They were interpolated to 4×4×4 wavevectors, with the long-ranged forces of the Born charges. A mode's diffusivity sums its couplings to the others by the heat flux, and we gave that sum's delta function a Gaussian's standard deviation of 1 meV, which is four spacings of the lower half of the modes. The modes have Bose–Einstein statistics, and the structure is frozen at every temperature. Anharmonicity, the long free paths of sound waves, any electrons' heat and a film's interfaces are left out.", "known_error": "It usually reads low, and it failed its check on films. For about 55 bulk oxide glasses at room temperature, it gave a median 0.8 of the measured value, and 0.65 to 1.1 for eight in ten. About a quarter of those were measured as diffusivities, which we multiplied by our own heat capacities. For 19 oxide and nitride films the median was 0.8 too, but that range was 0.5 to 1.6, and it predicted the changes between one laboratory's films no better than assuming none. In–Zn and In–Ga–Zn oxides read 0.45 to 0.75, and no oxide of Hf or Zr could be checked. Other temperatures are nearly unchecked, and the cold values can be much lower still, as Si₃N₄'s was at 100 K.", "at_300_k_w_per_m_k": 0.883, "along_x_y_and_z_at_300_k_w_per_m_k": [0.93, 0.845, 0.873], "by_temperature_w_per_m_k": {"100 K": 0.461, "150 K": 0.632, "200 K": 0.749, "250 K": 0.828, "300 K": 0.883, "400 K": 0.948, "500 K": 0.983, "600 K": 1.0}}, "dielectric_response": {"method": "Perturbation theory in r²SCAN+rVV10 by our DFT code, on a shifted 2×2×2 mesh, with the ions' part from the harmonic modes at Γ. One soft mode can dominate that part in a cell.", "known_error": "These weren't themselves checked against measurements. In 356 oxide cells both constants were a median 2% above those of a method in VASP, whose static constant erred by about 25% against measured oxides. That one was 1.6 to 1.8 times too high for five of nine films with much La or Zr, and only 0.4 to 0.6 of the four highest measured constants, those of Nb₂O₅, SrTa₂O₆, LaLuO₃ and a bismuth borate.", "electronic_dielectric_constant": 4.04, "static_dielectric_constant": 17.1, "mean_born_charges_e": {"Hf": 4.91, "O": -2.46, "Ta": 5.38, "Y": 3.78, "Zr": 4.82}}, "notes_on_the_results": {"remarks": ["2 of the 6 melts showed Bragg peaks at first, and ended amorphous only when cooled again, faster."]}, "run_times": ["r²SCAN+rVV10 relaxation, perturbation theory with a field and Allen–Feldman sums in our DFT code (100 atoms): 616 s on 16 vCPUs (AMD EPYC)."]}